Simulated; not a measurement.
{"formula": "Rh4SnSb", "space_group": "Cmcm", "property": "relaxed structure and formation energy", "method": {"name": "r²SCAN", "program": "dft", "known_error": "On alloys and other crystals with few anions or none in our tests, it missed measured formation enthalpies by 0.05 eV per atom and volumes by 1.5% on average. Its competing phases and elements may have used any of our builds. Put on one zero, their energies agreed within 0.13 meV per atom in nine of ten, but about one magnetic run in fifty ended in another state."}, "notes": ["A learned potential took the relaxation's first steps, and DFT finished it. No distortion of lower symmetry was looked for, except any that an order of spins or orbitals brings, so the crystal may be unstable against one.", "The values with spin–orbit coupling rest on a further run, with no atom moved. All the others leave it out.", "The hull is built from a list of measured and predicted phases of these elements, in the same method. Most of those were relaxed by a learned potential and then loosely by DFT, which in a few left the potential's cell as it was.", "In our tests the cohesive energies of 22 transition metals missed by 0.4 eV per atom on average, and a compound carries its elements' errors in proportion.", "The states at the Fermi level are averaged over about 0.1 eV.", "A label such as Rh1 counts that element's sites, in the structure's order.", "The formation energy is relative to fcc Rh, grey Sn and rhombohedral Sb.", "Our list of phases has no other structure of this formula, so none was compared.", "r²SCAN puts grey tin, the reference for Sn, about 0.1 eV per atom too far below white tin, the metal (against the real difference in Mehl et al., arXiv:2010.07168). So a metal's formation energy can be about 0.1 eV too high for each Sn atom, as our fit to measured intermetallics also finds, with a wide scatter. That changes its energy above the hull only where elemental Sn is a competing phase."], "structure": {"cell": {"a": 4.03, "b": 12.91, "c": 7.344}, "sites": [["Rh", "4a", 0, 0, 0], ["Rh", "4c", 0, 0.156, 0.25], ["Rh", "8f", 0, 0.3407, 0.0355], ["Sn", "4c", 0, 0.5168, 0.25], ["Sb", "4c", 0, 0.7979, 0.25]], "relaxed_in": "r²SCAN", "before_relaxation": {"source": "a calculated one from the Alexandria database", "space_group": "Cmcm", "cell": {"a": 4.064, "b": 13.015, "c": 7.405}, "sites": [["Rh", "4a", 0, 0, 0], ["Rh", "4c", 0, 0.1571, 0.25], ["Rh", "8f", 0, 0.3398, 0.0343], ["Sn", "4c", 0, 0.5169, 0.25], ["Sb", "4c", 0, 0.7997, 0.25]]}}, "values": {"formation_energy_eV_per_atom": -0.343, "energy_above_hull_meV_per_atom": 36, "cohesive_energy_eV_per_atom": 4.94, "band_gap_eV": 0.0, "states_at_fermi_level_per_eV_per_atom": 0.7, "unenhanced_sommerfeld_coefficient_mJ_per_K2_per_mol_of_atoms": 1.66, "density_g_per_cm3": 11.33, "volume_Å3_per_atom": 15.92, "magnetic_order": "none", "formation_energy_with_spin_orbit_eV_per_atom": -0.336, "band_gap_with_spin_orbit_eV": 0.0, "states_at_fermi_level_with_spin_orbit_per_eV_per_atom": 0.7, "dimensions_of_bonding": 3, "is_polar": false, "nearest_neighbours_Å": {"Rh–Sb": 2.62, "Rh–Sn": 2.7, "Rh–Rh": 2.72}, "neighbours": {"Rh1": "6 Rh (2 at 2.72 and 4 at 2.89 Å), 4 Sn at 2.73 Å and 2 Sb at 3.19 Å [distorted cuboctahedron]", "Rh2": "2 Sn at 2.70 Å, 2 Sb at 2.72 Å and 8 Rh (2 at 2.72, 2 at 2.86 and 4 at 2.91 Å) [cuboctahedron]", "Rh3": "3 Sb (2 at 2.62 and 1 at 2.76 Å), 2 Sn at 2.77 and 2.79 Å and 8 Rh at 2.86 to 3.15 Å", "Sn": "10 Rh at 2.70 to 2.79 Å", "Sb": "10 Rh (8 at 2.62 to 2.76 and 2 at 3.19 Å)"}, "shortest_distances_of_other_pairs_Å": {"Sn–Sb": 3.47, "Sn–Sn": 3.7}, "lowest_mixture_of_other_formulas": [{"formula": "Rh3Sn", "space_group": "I4/mmm", "share_of_atoms": 0.533, "formation_energy_eV_per_atom": -0.289, "structure_is_from": "our own calculations"}, {"formula": "Rh3Sb2", "space_group": "Cmcm", "share_of_atoms": 0.333, "formation_energy_eV_per_atom": -0.449, "structure_is_from": "our own calculations"}, {"formula": "Rh2SnSb", "space_group": "Pmc2_1", "share_of_atoms": 0.133, "formation_energy_eV_per_atom": -0.556, "structure_is_from": "OQMD"}], "energy_above_that_mixture_meV_per_atom": 36}, "notes_on_the_results": {"notes": ["The relaxed crystal is itself among the listed phases, one from Alexandria.", "No lower state came from starting with parallel or opposed spins."]}, "run_times": {"relaxation_and_ground_state": ["The learned potential PET-MAD, first guess at the structure, which DFT may not use (12 atoms): 13 s on 4 vCPUs (AMD EPYC).", "r²SCAN single point, 8 runs (12 atoms): from 12 s (162 k-points, light settings) to 29 s (162 k-points, spin-polarised, light settings) on 4 vCPUs (AMD EPYC), summing to 3.1 min.", "r²SCAN single point, 4 runs (12 atoms): from 14 s (480 k-points) to 19 s (162 k-points, spin-polarised, light settings) on 16 vCPUs (AMD EPYC), summing to 68 s.", "r²SCAN relaxation (12 atoms, 225 k-points, 6 steps): 14 s on 16 vCPUs (AMD EPYC).", "r²SCAN single point with band energies (12 atoms, 240 k-points, bands at 208 k-points): 18 s on 16 vCPUs (AMD EPYC).", "r²SCAN single point with density of states (12 atoms, 96 k-points, 768-point k-mesh for the density of states): 13 s on 16 vCPUs (AMD EPYC).", "r²SCAN+SOC single point with density of states (12 atoms, 96 k-points, 768-point k-mesh for the density of states): 35 s on 16 vCPUs (AMD EPYC).", "Together these used 53 vCPU-minutes."]}}